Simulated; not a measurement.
{"formula": "MgRuCuZn", "space_group": "Pmmm", "property": "relaxed structure and formation energy", "method": {"name": "r²SCAN", "program": "dft", "known_error": "On alloys and other crystals with few anions or none in our tests, it missed measured formation enthalpies by 0.05 eV per atom and volumes by 1.5% on average. Its competing phases and elements may have used any of our builds. Put on one zero, their energies agreed within 0.13 meV per atom in nine of ten, but about one magnetic run in fifty ended in another state."}, "notes": ["A learned potential took the relaxation's first steps, and DFT finished it. No distortion of lower symmetry was looked for, except any that an order of spins or orbitals brings, so the crystal may be unstable against one.", "The hull is built from a list of measured and predicted phases of these elements, in the same method. Most of those were relaxed by a learned potential and then loosely by DFT, which in a few left the potential's cell as it was.", "In our tests the cohesive energies of 22 transition metals missed by 0.4 eV per atom on average, and a compound carries its elements' errors in proportion.", "The states at the Fermi level are averaged over about 0.1 eV.", "Our list of phases has no other structure of this formula, so none was compared."], "values": {"formation_energy_eV_per_atom": -0.087, "energy_above_hull_meV_per_atom": 70, "cohesive_energy_eV_per_atom": 3.43, "band_gap_eV": 0.0, "states_at_fermi_level_per_eV_per_atom": 0.4, "unenhanced_sommerfeld_coefficient_mJ_per_K2_per_mol_of_atoms": 0.95, "density_g_per_cm3": 7.71, "volume_Å3_per_atom": 13.69, "magnetic_order": "none", "dimensions_of_bonding": 3, "is_polar": false, "nearest_neighbours_Å": {"Mg–Cu": 2.61, "Ru–Zn": 2.61}, "neighbours": {"Mg": "4 Cu at 2.61 Å, 4 Ru at 2.64 Å and 4 Zn at 2.84 Å [cuboctahedron]", "Ru": "4 Zn at 2.61 Å, 4 Mg at 2.64 Å and 4 Cu at 2.84 Å [cuboctahedron]", "Cu": "4 Mg at 2.61 Å, 4 Zn at 2.64 Å and 4 Ru at 2.84 Å [cuboctahedron]", "Zn": "4 Ru at 2.61 Å, 4 Cu at 2.64 Å and 4 Mg at 2.84 Å [cuboctahedron]"}, "shortest_distances_of_other_pairs_Å": {"Mg–Mg": 3.39, "Ru–Ru": 3.39, "Cu–Cu": 3.39, "Zn–Zn": 3.39}, "lowest_mixture_of_other_formulas": [{"formula": "Mg2Cu3Zn", "space_group": "P6_3/mmc", "share_of_atoms": 0.469, "formation_energy_eV_per_atom": -0.173, "structure_is_from": "Alexandria"}, {"formula": "Mg2RuZn3", "space_group": "R-3m", "share_of_atoms": 0.281, "formation_energy_eV_per_atom": -0.238, "structure_is_from": "Alexandria"}, {"formula": "Ru", "share_of_atoms": 0.188}, {"formula": "RuCuZn2", "space_group": "P4/mmm", "share_of_atoms": 0.062, "formation_energy_eV_per_atom": -0.137, "structure_is_from": "Alexandria"}], "energy_above_that_mixture_meV_per_atom": 70}, "structure": {"cell": {"a": 3.388, "b": 3.979, "c": 4.062}, "sites": [["Mg", "1a", 0, 0, 0], ["Ru", "1d", 0.5, 0, 0.5], ["Cu", "1f", 0.5, 0.5, 0], ["Zn", "1g", 0, 0.5, 0.5]], "relaxed_in": "r²SCAN", "before_relaxation": {"source": "a calculated one from the Alexandria database", "space_group": "Pmmm", "cell": {"a": 3.447, "b": 4.018, "c": 4.095}, "sites": [["Mg", "1a", 0, 0, 0], ["Ru", "1d", 0.5, 0, 0.5], ["Cu", "1f", 0.5, 0.5, 0], ["Zn", "1g", 0, 0.5, 0.5]]}}, "notes_on_the_results": {"notes": ["The formation energy is relative to hcp Mg, hcp Ru, fcc Cu and hcp Zn.", "No lower state came from starting with parallel or opposed spins."]}, "run_times": {"relaxation_and_ground_state": ["The learned potential PET-MAD, first guess at the structure, which DFT may not use (4 atoms): 9 s on 4 vCPUs (Intel Xeon).", "r²SCAN single point, 10 runs: from 8 s (4 atoms, 588 k-points, light settings) to 30 s (8 atoms, 288 k-points, spin-polarised, light settings) on 4 vCPUs (Intel Xeon), summing to 3.2 min.", "r²SCAN relaxation (4 atoms, 672 k-points, 5 steps): 13 s on 4 vCPUs (Intel Xeon).", "r²SCAN relaxation (4 atoms, 3,696 k-points, 5 steps): 43 s on 16 vCPUs (Intel Xeon).", "r²SCAN single point with band energies (4 atoms, 784 k-points, bands at 608 k-points): 22 s on 4 vCPUs (Intel Xeon).", "Together these used 27 vCPU-minutes."]}}